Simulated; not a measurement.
{"series": "ZrCpCl2* → ZrCl2* + (Cp)* (Cp is cyclopentadienyl, C5H5), on the clean faces of conductors", "what_changes": "the face", "about": "These values are gathered from the members' own records, and the series may have further members that aren't given here. A pair of members is compared in the methods that have both. The methods disagree on it if two put it in opposite orders, each by more than any stated margin, and it's otherwise too close to tell if one is within that margin. Signs are counted likewise. A percentage is null where the mean size is within the margin. Agreement between methods doesn't show that they're right.", "quantities": [{"quantity": "the reaction's energy, in eV", "methods_and_checks": ["Plane-wave PAW DFT. rev-vdW-DF2 made the structures and vibrations, from starts that learned potentials proposed, and r²SCAN+rVV10, optB88-vdW and RPBE are single points on those structures. optB88-vdW is close kin to rev-vdW-DF2, so their agreement shows little, and RPBE has no dispersion, so it binds large fragments too weakly. A star marks what is adsorbed. Each fragment is alone in its cell on a clean face, where a film that grows is crowded and rough. Energies are electronic, with no zero-point energy unless they say so. Against 9 binding energies of H, O and small molecules on Ru, Rh and Ir, derived from measurements, the mean absolute error was 0.33 eV (29% of the mean size) in rev-vdW-DF2, 0.49 (43%) in r²SCAN+rVV10, 0.33 (29%) in optB88-vdW and 0.29 (25%) in RPBE. In rev-vdW-DF2, all of them were too strong. RPBE's error is mostly that of NH₃ and two alkanes, which it binds too weakly or not at all. In rev-vdW-DF2, 7 differences between them of over 0.2 eV (0.61 on average) were 25% off, and 100% had the right sign. So rev-vdW-DF2 missed our pass mark (0.2 eV and 25%, with differences under 50% off and 85% right in sign). Trends between faces are barely tested. No measured case had a halogen, a precursor or a large ligand, or was on Mo or a compound. In all 26 whole reactions that were checked against tabulated enthalpies (of metal halides, carbonyls and RuO₄), all four methods put the way from the gaseous precursor to the film too far uphill, by a mean 1.6 to 1.9 eV a molecule (47% to 57% of the mean size). Their spread doesn't show this error, and how it's shared among the steps is unknown."], "members": [{"member": "D0₂₃-ZrAl₃(110)", "rev-vdW-DF2": 0.83, "r²SCAN+rVV10": 0.9, "optB88-vdW": 0.8, "RPBE": 0.63}, {"member": "ZrSi₂(021)", "rev-vdW-DF2": 1.08, "r²SCAN+rVV10": 1.09, "optB88-vdW": 1.12, "RPBE": 1.03}], "agreement": {"margin": 0.05, "all methods but RPBE": {"on_each_member's_sign": {"agree": 2, "disagree": 0}, "on_each_pair's_order": {"agree": 1, "disagree": 0}}, "all methods": {"on_each_member's_sign": {"agree": 2, "disagree": 0}, "on_each_pair's_order": {"agree": 1, "disagree": 0}}, "r²SCAN+rVV10 against rev-vdW-DF2": {"on_each_member's_sign": {"agree": 2, "disagree": 0}, "on_each_pair's_order": {"agree": 1, "disagree": 0}, "mean_difference": 0.04, "mean_absolute_difference_as_percent_of_the_mean_size": 4.2, "mean_absolute_difference_in_changes_between_members_as_percent_of_their_mean_size": 24.0}, "optB88-vdW against rev-vdW-DF2": {"on_each_member's_sign": {"agree": 2, "disagree": 0}, "on_each_pair's_order": {"agree": 1, "disagree": 0}, "mean_difference": 0.005, "mean_absolute_difference_as_percent_of_the_mean_size": 3.7, "mean_absolute_difference_in_changes_between_members_as_percent_of_their_mean_size": 28.0}, "RPBE against rev-vdW-DF2": {"on_each_member's_sign": {"agree": 2, "disagree": 0}, "on_each_pair's_order": {"agree": 1, "disagree": 0}, "mean_difference": -0.125, "mean_absolute_difference_as_percent_of_the_mean_size": 13.1, "mean_absolute_difference_in_changes_between_members_as_percent_of_their_mean_size": 60.0}}}, {"quantity": "the barrier, as the rise from the reactants to the highest of them, the top and the products, in eV", "methods_and_checks": ["Plane-wave PAW DFT. rev-vdW-DF2 made the structures and vibrations, from starts that learned potentials proposed, and r²SCAN+rVV10, optB88-vdW and RPBE are single points on those structures. optB88-vdW is close kin to rev-vdW-DF2, so their agreement shows little, and RPBE has no dispersion, so it binds large fragments too weakly. A star marks what is adsorbed. Each fragment is alone in its cell on a clean face, where a film that grows is crowded and rough. Energies are electronic, with no zero-point energy unless they say so. Against 15 barriers of small molecules on Ru, Rh, Ir and NiAl, derived from measurements (three are those of functionals that match molecular beams, one of them RPBE), the mean absolute error was 0.41 eV (46% of the mean size) in rev-vdW-DF2, 0.50 (55%) in r²SCAN+rVV10, 0.35 (39%) in optB88-vdW and 0.16 (18%) in RPBE. On average rev-vdW-DF2 put the 7 from the gas 0.56 eV (77%) too low, the 5 splittings on the surface 0.29 eV (31%) too low and the 3 recombinations 0.28 eV (22%) too high. In rev-vdW-DF2, 29 differences between them of over 0.2 eV (0.87 on average) were 58% off, and 86% had the right sign. So rev-vdW-DF2 missed our pass mark (0.2 eV and 25%, with differences under 50% off and 85% right in sign). RPBE met it. Trends between faces are barely tested. No measured case had a halogen, a precursor or a large ligand, or was on Mo or a silicide. In all 26 whole reactions that were checked against tabulated enthalpies (of metal halides, carbonyls and RuO₄), all four methods put the way from the gaseous precursor to the film too far uphill, by a mean 1.6 to 1.9 eV a molecule (47% to 57% of the mean size). Their spread doesn't show this error, and how it's shared among the steps is unknown."], "members": [{"member": "D0₂₃-ZrAl₃(110)", "note": "On the lowest proposed path DFT couldn't converge this step's saddle, so the barrier is only an estimate, which may be too high or too low.", "rev-vdW-DF2": 1.65, "r²SCAN+rVV10": 1.83, "optB88-vdW": 1.6, "RPBE": 1.57}, {"member": "ZrSi₂(021)", "rev-vdW-DF2": 2.03, "r²SCAN+rVV10": 2.12, "optB88-vdW": 2.01, "RPBE": 1.86}], "agreement": {"margin": 0.05, "all methods but RPBE": {"on_each_member's_sign": {"agree": 2, "disagree": 0}, "on_each_pair's_order": {"agree": 1, "disagree": 0}}, "all methods": {"on_each_member's_sign": {"agree": 2, "disagree": 0}, "on_each_pair's_order": {"agree": 1, "disagree": 0}}, "r²SCAN+rVV10 against rev-vdW-DF2": {"on_each_member's_sign": {"agree": 2, "disagree": 0}, "on_each_pair's_order": {"agree": 1, "disagree": 0}, "mean_difference": 0.135, "mean_absolute_difference_as_percent_of_the_mean_size": 7.3, "mean_absolute_difference_in_changes_between_members_as_percent_of_their_mean_size": 23.7}, "optB88-vdW against rev-vdW-DF2": {"on_each_member's_sign": {"agree": 2, "disagree": 0}, "on_each_pair's_order": {"agree": 1, "disagree": 0}, "mean_difference": -0.035, "mean_absolute_difference_as_percent_of_the_mean_size": 1.9, "mean_absolute_difference_in_changes_between_members_as_percent_of_their_mean_size": 7.9}, "RPBE against rev-vdW-DF2": {"on_each_member's_sign": {"agree": 2, "disagree": 0}, "on_each_pair's_order": {"agree": 1, "disagree": 0}, "mean_difference": -0.125, "mean_absolute_difference_as_percent_of_the_mean_size": 6.8, "mean_absolute_difference_in_changes_between_members_as_percent_of_their_mean_size": 23.7}}}]}